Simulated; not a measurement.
{"fragment": "HCOOH", "formula": "CH2O2", "covered_by": "cymene*, 1 in the cell, or 0.6 a nm²", "abbreviations": {"cymene": "p-cymene, C10H14"}, "face": "Ru(0001)", "about": "Part of a network of reactions for the thermal atomic layer deposition of Ru on itself. The slab was cut from the crystal at rev-vdW-DF2's lattice (a = 2.711, c = 4.276 Å), and is 6.4 Å thick, with its lowest 50% of atoms held. In rev-vdW-DF2's tests of this slab with Cl, CO and an adatom, a finer k-mesh than the energies' moved an energy of adsorption by up to 0.01 eV (0.5%), a wider cell (where the site was the same) by 0.01 eV (0.6%), and more held layers by 0.07 eV (3.3%), where the percentages are of those energies' mean size.", "method": "Plane-wave PAW DFT in our DFT code. rev-vdW-DF2 made the structures and vibrations, from starts that learned potentials proposed, and r²SCAN+rVV10, optB88-vdW and RPBE are single points on those structures. optB88-vdW is close kin to rev-vdW-DF2, so their agreement shows little. RPBE has no dispersion, so it binds large fragments too weakly, to the slab and to each other. A star marks what is adsorbed. Energies are electronic, with no zero-point energy unless they say so. PET-MAD ran with D3 dispersion. The slab is Ru100, with its lowest 50 atoms held, in a cell of 1.59 nm² by 25 Å, with a dipole correction. Its k-mesh is 2×2 shifted for structures and 3×3 shifted for energies, which are extrapolated from a Gaussian smearing of 0.2 eV. Each energy had a search for lower electronic states. rev-vdW-DF2's also tested for a magnet, and the other methods have spin only where it found one. In a bond or a structure the slab's atoms are marked (s) and the layer's (l), and z is from the slab's highest atom under the layer alone. Atoms count as bonded within 1.22 times the sum of their covalent radii plus 0.1 Å, and hollows of different stacking aren't told apart. Wavenumbers are with the slab held still, so by the reduced mass the stretch of a bond to one of its atoms is too low, by up to about half where that atom is much the lighter. The layer is held still too, so the stretch of a heavy atom's bond to one of its light atoms can be several times too low. The layer's copies are spectators, and whatever the equation names is added to them. Every structure has that same count, which stay whole on the slab but are arranged anew, and its energy is taken against the layer alone, as its own search arranged it, which needn't be the lowest way. What is added can squeeze the spectators into the rest of a small cell, which can cost more than on a wide face at this coverage. Only a metal atom that is added, bare or in a complex, may bond to spectators, and not if one of its ligands is their like. Any other bond to one counts as another species, and so as another step. Whether such a layer would form, or last at a process's temperature, isn't tested here.", "the_layer_alone_in_rev-vdW-DF2": {"copies_by_their_bonds": {"C to 1 Ru (×5); H to 1 Ru": 1}}, "known_errors": ["Against 9 binding energies of H, O and small molecules on Ru, Rh and Ir, derived from measurements, the mean absolute error was 0.33 eV (29% of the mean size) in rev-vdW-DF2, 0.49 (43%) in r²SCAN+rVV10, 0.33 (29%) in optB88-vdW and 0.29 (25%) in RPBE. In rev-vdW-DF2, all of them were too strong. RPBE's error is mostly that of NH₃ and two alkanes, which it binds too weakly or not at all. In rev-vdW-DF2, 7 differences between them of over 0.2 eV (0.61 on average) were 25% off, and 100% had the right sign. So rev-vdW-DF2 missed our pass mark (0.2 eV and 25%, with differences under 50% off and 85% right in sign). Trends between faces are barely tested. No measured case had a halogen, a precursor or a large ligand, or was on Mo or a compound.", "That check is of clean faces. Among spectators only two values were checked, water's binding among O on Ru and CO's barrier to burning among O on Rh (with 0.44 of a layer, against the measured 0.5), and the mean absolute error was 0.18 eV (20% of the mean size) in rev-vdW-DF2, 0.33 (37%) in r²SCAN+rVV10, 0.18 (21%) in optB88-vdW and 0.27 (30%) in RPBE. These are too few for a pass.", "A lower arrangement may exist. A fragment that is no step's reactant has seldom had such a start.", "Of 161 random states and tops on covered faces, a search twice as long from another seed found one lower by over 0.1 eV for 29 (18%), by 1.12 eV at most, and only a higher one for 25. It found one for 1 of the 2 that had none.", "In 14 random cases with no spin in the narrower cells, VASP's r²SCAN+rVV10 gave the saddles' heights over their two ends within 0.008 eV of this program's on average (1.0% of their mean size), and 0.04 eV at worst."], "search": "The learned potential PET-MAD relaxed 73 starts, and then 32 changes to the lowest. Some were set aside, as it broke up (4 starts). Another learned potential relaxed the lowest again. DFT relaxed 4 of the proposed structures.", "reaction": "HCOOH(g) → HCOOH*", "its_energy_eV": {"covered": {"rev-vdW-DF2": -0.79, "r²SCAN+rVV10": -0.97, "optB88-vdW": -0.83, "RPBE": -0.07, "range": "0.90 eV, 135% of their mean size (0.18 eV without RPBE)", "signs": "agree"}, "clean": {"rev-vdW-DF2": -0.84, "r²SCAN+rVV10": -1.02, "optB88-vdW": -0.86, "RPBE": -0.19}}, "rise_from_the_clean_face_eV": {"rev-vdW-DF2": 0.05, "r²SCAN+rVV10": 0.05, "optB88-vdW": 0.03, "RPBE": 0.12, "range": "0.09 eV, of values near zero (0.02 eV without RPBE)", "signs": "too near zero to tell"}, "in_rev-vdW-DF2": {"bonded": "O to 1 Ru", "bonded_on_the_clean_face": "O to 1 Ru", "bonds_to_the_slab_Å": {"O1–Ru(s)": [2.18]}, "own_bonds_Å": {"O1–C2": 1.24, "C2–H3": 1.1, "C2–O4": 1.31, "O4–H5": 1.03}, "bader_charge_e": -0.1, "bader_charges_e": {"O1": -1.14, "C2": 1.56, "H3": 0.09, "O4": -1.11, "H5": 0.5}, "work_function_eV": {"the_layer_alone": 4.25, "with_it": 3.98}, "wavenumbers_cm-1": "66 72 107 151 248 286 652 725 959 1142 1282 1352 1592 2610 2987", "to_the_nearest_spectators_Å": ["O1–H(l) 2.85"], "structure_Å": "O1 0.00 0.00 2.18; C2 0.01 -0.83 3.09; H3 0.05 -0.49 4.14; O4 -0.02 -2.13 2.98; H5 -0.05 -2.40 1.99; Ru(s) -0.05 -0.22 0.01; H(l) -2.04 1.95 2.60"}, "notes": ["Some of the clean face's values are from a cell of another width."], "run_times": ["a search for a fragment's layers with the learned potential PET-MAD (244 atoms): 3,726 s on 16 vCPUs (AMD EPYC).", "anneals by molecular dynamics, and relaxations with a learned potential, and not DFT (124 atoms): 136 s on one shared H100.", "relaxations with a learned potential, and not DFT, 2 runs (124 to 129 atoms): 1 to 2 s each on one shared H100.", "rev-vdW-DF2 relaxation of a slab in our DFT code, 9 runs (124 to 129 atoms): 252 to 1,529 s each on 16 vCPUs (AMD EPYC, Intel Xeon).", "a run of our DFT code that needed more memory, 2 runs (124 to 129 atoms): 637 to 1,209 s each on 16 vCPUs (AMD EPYC, Intel Xeon).", "rev-vdW-DF2 single point on a slab in our DFT code, with a search for lower electronic states, 2 runs (124 to 129 atoms): 344 to 375 s each on 32 vCPUs (AMD EPYC).", "a search for a fragment's poses with the learned potential PET-MAD (105 atoms): 618 s on 16 vCPUs (AMD EPYC).", "a search for a fragment's poses among spectators with the learned potential PET-MAD (129 atoms): 466 s on 16 vCPUs (Intel Xeon).", "r²SCAN+rVV10 single point on a slab in our DFT code, with a search for lower electronic states, 2 runs (124 to 129 atoms): 345 to 500 s each on 16 vCPUs (AMD EPYC, Intel Xeon).", "optB88-vdW single point on a slab in our DFT code, with a search for lower electronic states, 2 runs (124 to 129 atoms): 95 to 110 s each on 16 vCPUs (AMD EPYC).", "RPBE single point on a slab in our DFT code, with a search for lower electronic states, 2 runs (124 to 129 atoms): 77 to 126 s each on 16 vCPUs (AMD EPYC).", "rev-vdW-DF2 single point on a slab in our DFT code, with a search for lower electronic states (124 atoms): 85 s on 16 vCPUs (AMD EPYC).", "rev-vdW-DF2 force constants of an adsorbate by finite differences in our DFT code (129 atoms): 1,745 s on 16 vCPUs (Intel Xeon)."]}